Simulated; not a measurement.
{"formula": "BaCu(PO4)Cl", "space_group": "P2_12_12_1", "property": "magnetic ground state among collinear orders", "method": {"name": "r²SCAN+U (U = 3 eV on Cu)", "program": "dft", "known_error": "It can choose the wrong order, or give one to a crystal that really has none, and on three antiferromagnets of divalent Cu in our tests, r²SCAN with a U made the strongest coupling 1.3 to 1.9 times the measured one. Its competing phases and elements may have used one too. Put on one zero, their energies agreed within 0.13 meV per atom in nine of ten, but about one magnetic run in fifty ended in another state."}, "notes": ["The moments are spins alone, and a site's is that within a sphere whose radius is about 0.4 of its atom's shortest bond.", "A label such as O1 counts that element's sites, in the structure's order.", "In our tests on ten oxides and oxychlorides of divalent Cu, the gap in r²SCAN with a U missed measured ones by 0.4 eV on average, and was from 1.0 too narrow to 0.4 too wide."], "caution": "Some of these results are doubtful; see the notes after them.", "structure": {"cell": {"a": 7.293, "b": 7.884, "c": 8.691}, "sites": [["Ba", "4a", 0.1271, 0.0138, 0.2067], ["Cu", "4a", 0.1346, 0.4904, 0.6787], ["P", "4a", 0.1269, 0.6857, 0.9193], ["O", "4a", 0.0259, 0.0807, 0.6566], ["O", "4a", 0.0794, 0.8771, 0.9157], ["O", "4a", 0.1627, 0.6391, 0.0883], ["O", "4a", 0.2058, 0.3491, 0.3135], ["Cl", "4a", 0.1659, 0.7336, 0.465]], "relaxed_in": "r²SCAN+U (U = 3 eV on Cu)", "starting_structure": "a calculated one from the Materials Project"}, "values": {"magnetic_order": "antiferromagnetic", "kind_of_order_is_decided_in_this_method": true, "net_moment_μB_per_formula_unit": 0.0, "site_moments_μB": {"Cu": [0.72, -0.72], "O1": [0.07, -0.07], "O2": [0.04, -0.04], "O3": [0.03, -0.03], "O4": [0.06, -0.06]}, "list_of_orders": [{"order": "the ground state's order (spins opposed in all of the Cu–Cu pairs at 4.58 Å, all at 4.66 Å and none at 6.11 Å)", "energy_meV_per_magnetic_atom": -2.5}, {"order": "spins opposed in all of the Cu–Cu pairs at 4.58 Å, half at 4.66 Å and half at 6.11 Å", "energy_meV_per_magnetic_atom": -2.0}, {"order": "spins opposed in half of the Cu–Cu pairs at 4.58 Å, all at 4.66 Å and half at 6.11 Å", "energy_meV_per_magnetic_atom": -1.9}, {"order": "spins opposed in all of the Cu–Cu pairs at 4.58 Å, none at 4.66 Å and all at 6.11 Å", "energy_meV_per_magnetic_atom": -1.8}, {"order": "parallel spins", "energy_meV_per_magnetic_atom": 0}]}, "ground_state": {"method": "r²SCAN+U", "program": "dft", "energy_above_hull_meV_per_atom": 0}, "notes_on_the_results": {"notes": ["By their coarse meshes of k-points, the list's energies can be several meV off.", "Spins are opposed in all of the Cu–Cu pairs at 4.58 Å and in all at 4.66 Å. The spins form alternating (100) layers, 1.7 to 2.0 Å apart.", "This is the lowest state found from 13 collinear starts. The list's distances and energies, per Cu, are from rougher runs with fewer k-points, on the structure relaxed from parallel spins. With the full k-points, and relaxed only where that promised a gain, this state lies 2.5 meV per Cu below parallel spins. Relaxing this order promised next to no gain, so its structure is the one to which the parallel start relaxed. The list leaves out further states, from −1.6 up.", "The electrons with a U may settle in several states, and this is the lowest that a search found in this cell."]}}